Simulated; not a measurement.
{"formula": "RaCr(PO4)2", "space_group": "C2/m", "property": "orbital make-up of the electronic states", "method": {"name": "r²SCAN+U (U = 1 eV on Cr), with Löwdin's projections of the states", "program": "our DFT code", "known_error": "In our tests on eleven compounds of Cr to Ni, VASP's U, which acts on other orbitals than our DFT code's, gave the d states 1 to 9 points more of the valence edge, in one made the lowest empty state another band's, and moved the d states' centre up by up to 0.4 eV and the anion's p down by up to 0.6 in the five where those were compared, while another choice of orbitals often changes a share by 10 to 60% of itself."}, "notes": ["Our DFT code projects the states on free atoms' orbitals, made orthogonal by Löwdin's method, and our own script averages over energy, so counts and shares are approximate.", "A shell's centre is the mean energy of the middle 80% of its filled states, over all its element's atoms, and its marks are the means around their 10% and 90% points. Its count includes its share of the bonds, so a formally empty shell has one too.", "What a shell has below the lowest energy that is counted, as in the 2s bands of N, O and F, is left out, so its count can be short.", "Energies are from the valence-band top, and states are counted down to −12 eV. A shell may have gaps between its marks, so its centre is a mean and needn't be a level. Weight in a distant band can pull a mark far out, and the centre too.", "The U lowers the filled states of the shell that it acts on and raises the empty ones, so these figures depend on its size.", "The shares of the highest filled and the lowest empty state are means over any states that are degenerate with them. Those within 0.3 eV can differ, since a flatter band nearby can outweigh that state.", "The rest of the states lies in shells that aren't named, such as most elements' outer s, or in no orbital, as between the atoms. Most metals' empty p shells aren't projected on, so their neighbours' counts and shares take in part of that weight.", "The empty d shell of Ra is projected on for the shares, and not for the counts.", "The d shell of Ra is wide enough to take in part of the neighbours' states, so its weight in the filled states can be too high.", "The values leave out spin–orbit coupling.", "The remaining notes are on the crystal's structure and ground state.", "Nearly all the compounds of Ra from which the hull is built are copies of like elements' compounds, so a missing competing phase is likelier than usual.", "r²SCAN+U can choose the wrong magnetic order, or give one to a crystal that really has none."], "caution": "The crystal's structure or ground state is in some doubt; see the notes after the results.", "values": {"filled_shells": {"Cr 3d": {"electrons_per_atom": 3.9, "centre_eV": -3.3, "lower_mark_eV": -6.9, "upper_mark_eV": -0.4}, "P 3p": {"electrons_per_atom": 1.0, "centre_eV": -5.36, "lower_mark_eV": -6.9, "upper_mark_eV": -2.5}, "O 2p": {"electrons_per_atom": 5.0, "centre_eV": -3.19, "lower_mark_eV": -6.9, "upper_mark_eV": -0.9}}, "shares_within_0.3_eV_of_the_valence_band_top_percent": {"O 2p": 60, "Cr 3d": 35, "Ra 6d": 1, "the rest": 3}, "shares_within_0.3_eV_of_the_conduction_band_bottom_percent": {"Cr 3d": 58, "O 2p": 37, "P 3p": 2, "the rest": 3}, "shares_of_the_highest_filled_state_percent": {"O 2p": 62, "Cr 3d": 34, "the rest": 4}, "shares_of_the_lowest_empty_state_percent": {"Cr 3d": 65, "O 2p": 29, "P 3p": 3, "the rest": 4}, "other_spins_edge_below_the_valence_band_top_eV": 0.45, "other_spins_edge_above_the_conduction_band_bottom_eV": 2.33, "top_and_bottom_have_opposite_spins": false}, "structure": {"cell": {"a": 8.027, "b": 5.182, "c": 7.932, "beta": 95.85}, "sites": [["Ra", "2a", 0, 0, 0], ["Cr", "2c", 0, 0, 0.5], ["P", "4i", 0.3731, 0, 0.6959], ["O", "4i", 0.2289, 0, 0.5507], ["O", "4i", 0.3192, 0, 0.8736], ["O", "8j", 0.0203, 0.2562, 0.3253]], "relaxed_in": "r²SCAN+U (U = 1 eV on Cr)", "starting_structure": "a guess, made by putting other elements into another crystal's structure, with its cell estimated from like compounds, by learned potentials and a fit to DFT's volumes"}, "ground_state": {"method": "r²SCAN+U", "program": "our DFT code", "energy_above_hull_meV_per_atom": 5, "magnetic_order": "ferromagnetic", "kind_of_order_is_decided_in_this_method": false}, "notes_on_the_results": {"notes": ["The remaining notes are on the crystal's structure and ground state.", "The magnetic order is undecided, since the lowest states are too close to rank with confidence.", "The gap depends on the order: in r²SCAN+U and on the same k-points, another state, with opposed spins and no net moment, has a gap that is 0.08 eV wider.", "The electrons with a U may settle in several states, and this is the lowest that a search found in this cell.", "In our tests on oxides of tetravalent or pentavalent Cr, so narrow a gap in r²SCAN with a U was typically a quarter of HSE06's. So it may be several times too narrow, though the only one that we could set against measurement was too wide."]}, "run_times": {"this_property": ["Our DFT code, r²SCAN+U single point with density of states, 2 runs (12 atoms, 196 k-points, 1,183-point k-mesh for the density of states, spin-polarised): 52 to 62 s each on 16 vCPUs (Intel Xeon).", "Of these, the runs added for the analysis of the shells (methods run: r²SCAN+U) used 14 vCPU-minutes.", "Of these, the runs added for the analysis of the band edges (methods run: r²SCAN+U) used 17 vCPU-minutes.", "A calculation may also rest on runs that weren't added for it."]}}